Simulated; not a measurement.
{"formula": "Cs2AgRuCl6", "space_group": "P-3m1", "property": "magnetic ground state among collinear orders", "method": {"name": "r²SCAN+rVV10", "program": "dft", "known_error": "On insulators without a U in our tests, it told rightly whether a magnet has a net moment or is an antiferromagnet in 124 of 135, missed measured ordered moments by 0.4 μB on average, and gave an order to 9 of 22 that really have none. Its competing phases and elements may have used any of our builds. Put on one zero, their energies agreed within 0.13 meV per atom in nine of ten, but about one magnetic run in fifty ended in another state."}, "notes": ["The moments are spins alone, and a site's is that within a sphere whose radius is about 0.4 of its atom's shortest bond. That holds only a third to three quarters of a 4d or 5d ion's spin.", "Without a U, the gap in r²SCAN+rVV10 of a compound with moments on an open d shell can be several times too narrow."], "caution": "Some of these results are doubtful; see the notes after them.", "values": {"magnetic_order": "ferromagnetic", "kind_of_order_is_decided_in_this_method": false, "net_moment_μB_per_formula_unit": 1.0, "magnetisation_T": 0.043, "site_moments_μB": {"Ag": 0.04, "Ru": 0.75}, "list_of_orders": [{"order": "spins opposed in all of the Ru–Ru pairs at 6.22 Å and none at 7.13 Å", "energy_meV_per_magnetic_atom": -0.2}, {"order": "spins opposed in all of the Ru–Ru pairs at 6.22 Å and 2/3 at 7.13 Å", "energy_meV_per_magnetic_atom": -0.1}, {"order": "spins opposed in none of the Ru–Ru pairs at 6.22 Å and 2/3 at 7.13 Å", "energy_meV_per_magnetic_atom": 0.0}, {"order": "parallel spins", "energy_meV_per_magnetic_atom": 0}]}, "structure": {"cell": {"a": 7.126, "c": 6.22}, "sites": [["Cs", "2d", "1/3", "2/3", 0.2361], ["Ag", "1a", 0, 0, 0], ["Ru", "1b", 0, 0, 0.5], ["Cl", "6i", 0.1626, 0.8374, 0.7118]], "relaxed_in": "r²SCAN+rVV10", "starting_structure": "a calculated one, made by putting other elements into a structure from the Materials Project or the Crystallography Open Database and relaxing it with the learned potential PET-OMat"}, "ground_state": {"method": "r²SCAN+rVV10", "program": "dft", "energy_above_hull_meV_per_atom": 12}, "notes_on_the_results": {"notes": ["By their coarse meshes of k-points, the list's energies can be several meV off.", "The lowest orders that were compared lie within 1 meV per magnetic atom of each other, so in this method the crystal would order only below about 10 K, if at all, unless other pairs of spins couple more strongly.", "The magnetic order is undecided, since the lowest states are too close to rank with confidence. One of them has opposed spins and no net moment, and the values are for another.", "No state is clearly lower than this one, of those found from nine collinear starts. The list's distances and energies, per Ru, are from rougher runs with fewer k-points, on the structure relaxed from parallel spins. With the full k-points, and relaxed only where that promised a gain, the best other state lies 0.2 meV per Ru lower. That is so slight that parallel spins are shown by convention. The gap depends on the order: in r²SCAN+rVV10 and on the same k-points, another state, with opposed spins and no net moment, has a gap that is 0.22 eV wider. In the rougher runs, an opposed order at −0.1 meV per Ru has a gap in r²SCAN+rVV10 that is 0.27 eV wider than parallel spins'. The list leaves out the state without moments, which lies at +282.", "The ground state leaves out spin–orbit coupling, which is strong on Ru, and can change or remove the moments, and with them the order and any gap."]}}